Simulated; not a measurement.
{"formula": "Sn2IF3", "space_group": "C222_1", "property": "lattice thermal conductivity", "of": {"temperature_K": 600}, "method": {"name": "the phonons' Boltzmann equation with three-phonon, four-phonon and isotope scattering, and wave-like tunnelling between branches, on forces from r²SCAN", "program": "The DFT code, phono3py 4.13 and FourPhonon 1.3, with our own scripts for the force constants", "known_error": "In our tests near 300 K, some in PBEsol, crystals that were too anharmonic for this method or had imaginary modes came out at 0.3 to 4 times the measured value."}, "notes": ["The crystal is taken as perfectly ordered, and any mixing of its elements on one kind of site, as in a solid solution, would usually lower the conductivity, and greatly if their masses differ widely.", "An element's sites are numbered in the order in which the structure lists them.", "Wavevectors q are in the reciprocal axes of the conventional cell.", "The values leave out spin–orbit coupling.", "The remaining notes are on the crystal's structure and ground state.", "The gap of a halide in r²SCAN is typically 25 to 35% too narrow, by our tests.", "With spin–orbit coupling a gap in r²SCAN is usually too narrow, so it needn't be nearer the real one than the gap without."], "caution": "Some of these results are doubtful; see the notes after them.", "values": {"conductivity_W_per_m_K": null}, "structure": {"cell": {"a": 4.418, "b": 14.121, "c": 9.008}, "sites": [["Sn", "8c", 0.0528, 0.141, 0.0382], ["I", "4b", 0, 0.4989, 0.25], ["F", "4b", 0, 0.2068, 0.25], ["F", "8c", -0.0079, 0.2884, 0.9591]], "relaxed_in": "r²SCAN", "starting_structure": "a calculated one from the Materials Project"}, "ground_state": {"method": "r²SCAN", "program": "dft", "energy_above_hull_meV_per_atom": 0, "magnetic_order": "none"}, "notes_on_the_results": {"notes": ["The conductivity isn't settled, since in displacements as large as thermal motion's at 600 K the cubic forces are 32.4% of the harmonic ones, and we trust force constants of the lattice at rest only up to 30%. The fitted force constants give no imaginary phonon.", "Its phonons' widths are on average 31.8% of their frequencies, counting none as over 100%, where we trust this perturbation theory only up to 8%. Without four-phonon scattering, whose calculated rates are unsure once they are so high, the mean width would be 18.8%. The solution itself came to 0.41 W/(m K), as a mean over directions. That and the figures below may be far off, and count as no values. In our tests, crystals that were too anharmonic mostly came out at 0.4 to 0.9 times their measured conductivities, but CuI at 4 times. The force constants were fitted to the forces in 118 randomly displaced supercells, with Born charges found by perturbation theory with r²SCAN.", "By direction, the solution came to 0.48 W/(m K) along a, 0.35 along b and 0.39 along c.", "The heat capacity is 1.74 MJ/(m³ K). In displacements as large as classical thermal motion's, the cubic forces are 32% of the harmonic ones. The strongest bonds set that figure, which says little of a loosely held atom. Over all the modes, most of which carry little heat, the phonons' widths are on average 31.8% of their frequencies, and would be 18.8% without four-phonon scattering. Four-phonon collisions make 37% of the scattering of those that carry the heat.", "Half of the heat is carried by phonons below 31 cm⁻¹, and nine tenths below 245, in a spectrum that reaches 439. Half is carried by free paths of over 0.64 nm, in modes that hold 2.9% of the heat capacity. Half is carried by phonons that are faster than 1.2 km/s, and half by those that live longer than 0.65 ps. These medians follow whichever modes still carry the heat, so more scattering can raise them.", "By frequency, in steps of 50 cm⁻¹ from zero, the shares of the heat are 65, 10, 6, 6, 3, 2 and 3%, with 5% above 350. By branch, counted from the lowest at each wavevector, the first 6 carry 17, 14, 19, 7, 5 and 2%, and the other 30 together 35%.", "These are the 8 modes with the largest shares of the heat on this mesh of 910 wavevectors, each with its number of equivalent wavevectors, its frequency, speed and lifetime, and their joint share: branch 3 at q = (0, 0, 1/7), ×2, 13 cm⁻¹, 2.4 km/s, 9.5 ps, 3.5%; branch 3 at q = (0, 1/5, 0), ×2, 9 cm⁻¹, 1.8 km/s, 18 ps, 3.1%; branch 3 at q = (0, 1/5, 1/7), ×4, 17 cm⁻¹, 2.3 km/s, 4.1 ps, 2.2%; branch 1 at q = (0, 1/5, 1/7), ×4, 8 cm⁻¹, 1.2 km/s, 14 ps, 2.0%; branch 2 at q = (0, 0, 1/7), ×2, 8 cm⁻¹, 1.5 km/s, 9.4 ps, 1.4%; branch 1 at q = (0, 0, 1/7), ×2, 7 cm⁻¹, 1.4 km/s, 10 ps, 1.2%; branch 2 at q = (1/13, 0, 0), ×2, 9 cm⁻¹, 1.5 km/s, 7.1 ps, 1.1%; branch 3 at q = (1/13, 0, 1/7), ×4, 18 cm⁻¹, 2.2 km/s, 1.9 ps, 1.1%. The modes nearest Γ also stand for the longer waves that the mesh misses, so their shares, and those of the lowest frequencies, depend on the mesh. The four-phonon rates are sampled at random, so the lifetime and share of a mode that is scattered mostly that way can be far off.", "It would be 19% higher without four-phonon scattering, the same with one isotope of each element, and the same by relaxation times, which treat every collision as resisting the flow. Tunnelling between modes gives 76% of it, or 0.31 W/(m K), which is left out of the shares of the heat above. Our own correction for the longest sound waves, which phono3py's mesh samples poorly, gives 2% of the conductivity. In grains of 100 nm, whose walls scatter every phonon, it is 0.40 W/(m K), or 98% as much. That includes 0.31 W/(m K) of tunnelling, which was calculated again with the walls' scattering added to the modes' widths. Of the heat in those grains, tunnelling aside, half is carried below 33 cm⁻¹ and nine tenths below 256, and the lowest three branches carry 49%. With tunnelling, the conductivity within such a grain is 0.48 W/(m K) along a, 0.34 along b and 0.38 along c. Tunnelling isn't calculated again for the mean values without four-phonon scattering and with one isotope of each element, but is held at 0.31 W/(m K).", "By the fitted force constants, the lowest optical mode at Γ is 23 cm⁻¹, moving the atoms mostly along b, with 81% of its kinetic energy on Sn and 15% on F (14% on F2); and the lowest mode of the waves that double the cell, at q = (0, 0, 1/2), is 20 cm⁻¹, moving the atoms mostly along b, with 67% of its kinetic energy on Sn, 21% on I and 12% on F (10% on F2). Under 40 cm⁻¹ the fit can be off by tens of cm⁻¹, and can hide a weak instability. A mode can be low because its atoms are heavy, so these shares needn't show which atom is held most loosely.", "At 600 K its phonons are strongly damped. Heat then also shifts their frequencies, which is left out, and can change the value by a third or more.", "Its harmonic spectrum, by frozen waves, leaves it unsettled whether any mode is imaginary."]}, "run_times": {"this_property": ["Drawing of randomly displaced supercells: 1 s on 4 vCPUs (AMD EPYC).", "r²SCAN single point, 48 runs: from 7 s (60 atoms, 3 k-points) to 17 s (60 atoms, 2×2×2 k-mesh) on 16 vCPUs, summing to 9.0 min.", "r²SCAN single point, 74 runs: from 7 s (36 atoms, 3 k-points) to 49 s (36 atoms, 2×2×2 k-mesh) on 4 vCPUs, summing to 23 min.", "r²SCAN DFPT permittivity and Born charges with their ground state (12 atoms, 45 k-points, further k-points of its own for the field's response): 15 s on 16 vCPUs (AMD EPYC).", "phono3py and FourPhonon, phonon Boltzmann transport with three-phonon scattering and randomly sampled four-phonon processes, after a fit of force constants to given forces (12 atoms, 910 three-phonon q-points): 4.5 min on 16 vCPUs (AMD EPYC).", "Together these used 5.2 vCPU-hours."]}}